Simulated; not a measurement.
{"material": "monolayer PdSe₂ on Zr(10-10)", "family": "contacts to monolayer semiconductors", "design": {"channel": "PdSe2", "contact": "Zr", "face": "(10-10)"}, "method": "r²SCAN+rVV10 with PAW at 420 eV and 0.1 eV of Gaussian smearing relaxes one sheet on a slab at least 6.5 Å thick, from a structure that the learned potential PET-MAD has chosen and relaxed. A metal's values are the mean of two thicknesses. The free sheet's band edges are HSE06's, with spin–orbit shifts from r²SCAN in VASP.", "check_against_measurements": {"summary": "Against published spectra of 18 monolayers on clean conductors (such as those of Bruix et al.), hole barriers were 0.20 eV off (root mean square, and 0.64 at worst), and the change from one channel to another 0.13 eV off, while three monolayer transistors' electron barriers (Xing et al. and Liu et al.) were 0.16 to 0.63 eV under the calculated ones. The change from one contact to another is much less sure: in those spectra it was 0.23 eV off, no better than predicting no change (0.20), and in devices, mostly of thicker flakes that were calculated as one sheet, it was 0.34 eV off against 0.42, a gain that rests on one laboratory's series, with only 5 of 14 large calculated changes measured at half their size or more. One more measured contact gave no result, as its relaxation didn't settle. A later comparison, with one spectrum each of MoSSe, WSSe, PtTe₂, phosphorene, arsenene and PbI₂ (such as that of Sakano et al.), was worse: their hole barriers were 0.38 eV off (0.73 for phosphorene), and a change of channel 0.41 eV, against 0.73 for predicting none. Beyond those, only the dichalcogenides of Mo and W, PtSe₂, InSe and GaSe were compared. The other properties, the metallic compounds and most of the other contacts weren't.", "properties": {"electron barrier": {"bar": "missed, with an error of 0.23 eV in a change of contact in spectra, against 0.20 for predicting no change, though it met the bar in devices and, over all the spectra, for a change of channel", "least_change_taken_as_resolved": "0.45 eV"}, "hole barrier": {"bar": "missed, with an error of 0.23 eV in a change of contact in spectra, against 0.20 for predicting no change, though it met the bar in devices and, over all the spectra, for a change of channel", "least_change_taken_as_resolved": "0.45 eV"}}, "failed": {"a barrier's change between two contacts, against spectra": "an error in a change of 0.23 eV, against a bar of 0.40 and 0.20 for predicting no change, though it beat that against devices"}}, "no_result": "The atoms were still rearranging after 58 steps of relaxation.", "run_times": ["starting structure from the learned potential PET-MAD, 2 runs (108 to 132 atoms): 142 to 196 s each on 16 vCPUs (AMD EPYC).", "r²SCAN+rVV10 relaxation in our DFT code, 6 runs (108 to 132 atoms): 3,995 to 5,730 s each on 60 vCPUs (AMD EPYC, Intel Xeon)."]}